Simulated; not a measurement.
{"formula": "PdSn2", "space_group": "I4_1/acd", "property": "relaxed structure and ground state", "method": {"name": "r²SCAN", "program": "dft", "spin_orbit_shift_from": {"band gap": "r²SCAN+SOC", "formation energy": "r²SCAN+SOC"}, "in_general": "The crystal is relaxed with density functional theory in a plane-wave PAW code, using r²SCAN, a meta-GGA functional, with spin. DFT starts from a learned potential's guess (PET-MAD or PET-OMat) where that lies near the starting structure, and from the starting structure too where the guess goes far. A few collinear magnetic orders are tried wherever a moment survives, and the relaxation keeps the starting symmetry unless such an order lowers it. All this is at 0 K, for perfectly ordered crystals, without zero-point energy, spin–orbit coupling, a Hubbard U or long-range dispersion forces.", "caveats": ["Grey tin, the reference for Sn, really lies about 0.02 eV per atom below white tin, the metal (Mehl et al., arXiv:2010.07168), and r²SCAN makes that 0.13. So a metal's formation energy can be about 0.1 eV too high for each Sn atom, as our fit to measured intermetallics also finds, with a wide scatter. That changes its energy above competing phases only as far as elemental Sn is one of those competing phases."]}, "notes": ["Grey tin, the reference for Sn, really lies about 0.02 eV per atom below white tin, the metal (Mehl et al., arXiv:2010.07168), and r²SCAN makes that 0.13. So a metal's formation energy can be about 0.1 eV too high for each Sn atom, as our fit to measured intermetallics also finds, with a wide scatter. That changes its energy above competing phases only as far as elemental Sn is one of those competing phases."], "values": {"volume_Å3_per_atom": 21.83, "density_g_per_cm3": 8.72, "formation_energy_eV_per_atom": -0.33, "cohesive_energy_eV_per_atom": 3.87, "band_gap_eV": 0.0, "formation_energy_with_spin_orbit_eV_per_atom": -0.323, "band_gap_with_spin_orbit_eV": 0.0, "magnetic_order": "none"}, "structure": {"origin_choice": 2, "cell": {"a": 6.531, "c": 24.566}, "sites": [["Pd", "16d", 0, 0.25, 0.3166], ["Sn", "16e", 0.2508, 0, 0.25], ["Sn", "16f", 0.159, 0.409, 0.125]], "relaxed_in": "r²SCAN", "starting_structure": "a measured one from the Crystallography Open Database", "before_relaxation": {"space_group": "I4_1/acd", "origin_choice": 2, "cell": {"a": 6.491, "c": 24.353}, "sites": [["Pd", "16d", 0, 0.25, 0.3167], ["Sn", "16e", 0.2474, 0, 0.25], ["Sn", "16f", 0.1578, 0.4078, 0.125]]}}, "measured": ["Measured at an unlisted temperature: a = 6.491 Å and c = 24.353 Å (Solid State Sciences 6, 147, 2004; COD 1536200). The relaxed volume is 2.1% larger. In the measured cell, the relaxed fractional coordinates put every atom within 0.03 Å of its measured place."], "notes_on_the_results": {"notes": ["Relaxed PdSn₂: space group I4_1/acd, 24 atoms in the primitive cell, 21.83 Å³ per atom, 8.72 g/cm³", "Neighbours: Pd has 8 Sn (4 at 2.83 and 4 at 2.85 Å) and 1 Pd at 2.87 Å. Sn1 has 4 Pd at 2.83 Å and 6 Sn (2 at 3.18 and 4 at 3.27 Å). Sn2 has 4 Pd at 2.85 Å and 3 Sn (1 at 2.94 and 2 at 3.18 Å).", "Formation energy: −0.330 eV per atom, from fcc Pd (space group Fm-3m, ferromagnetic in r²SCAN, unlike the real metal; the moments lower it by about 10 meV per atom) and grey Sn (space group Fd-3m).", "Magnetism: no moments. No lower state came from starting with parallel spins.", "Band gap (r²SCAN): none, so it is a metal. The density of states at the Fermi level, averaged over about 0.1 eV, is 0.34 per eV per atom.", "In r²SCAN it is a metal with spin–orbit coupling and without it. The coupling hardly changes the density of states at the Fermi level, though the value then rounds to 0.35.", "In r²SCAN the coupling raises the formation energy by 0.007 eV per atom, to −0.323."]}, "run_times": {"this_calculation": ["The learned potential PET-MAD, first guess at the structure, which DFT may not use (24 atoms): 11 s on 4 vCPUs (AMD EPYC).", "r²SCAN single point, 2 runs (24 atoms): 26 s (64 k-points, light settings) and 34 s (25 k-points, spin-polarised) on 4 vCPUs (Intel Xeon).", "r²SCAN single point, 3 runs (24 atoms): from 12 s (64 k-points, spin-polarised, light settings) to 14 s (243 k-points) on 16 vCPUs (AMD EPYC), summing to 39 s.", "r²SCAN relaxation (24 atoms, 72 k-points, 4 steps): 12 s on 16 vCPUs (AMD EPYC).", "r²SCAN single point with band energies (24 atoms, 100 k-points, bands at 58 k-points): 18 s on 16 vCPUs (AMD EPYC).", "r²SCAN single point with density of states (24 atoms, 75 k-points, 600-point k-mesh for the density of states): 28 s on 16 vCPUs (AMD EPYC).", "r²SCAN+SOC single point with density of states (24 atoms, 75 k-points, 600-point k-mesh for the density of states): 78 s on 16 vCPUs (AMD EPYC).", "Together these used 51 vCPU-minutes."]}}